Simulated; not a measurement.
{"material": "amorphous Si₀.₅Ti₀.₅O₁.₇₁N₀.₁₉ on 4H-SiC", "family": "amorphous insulators on GaN and silicon carbide", "design": {"channel": "4H-SiC", "host": "Ti", "guest": "Si", "share": 0.5, "nitrogen": 0.1}, "what": "one periodic stack of amorphous Si₀.₅Ti₀.₅O₁.₇₁N₀.₁₉ and 4H-SiC(0001), with two interfaces", "formula": "Ti18C120H24N8O72Si138", "method": "Quenched from the melt with the learned potential PET-MAD, and partly relaxed in r²SCAN with the channel's inner planes held. The barriers use this stack's line-up, HSE06 edges for the channel, and dielectric-dependent PBE0 edges for the vibrating glass. The channel is two mirrored halves, whose backs are capped with hydrogen and face each other across a gap.", "check_against_measurements": {"summary": "Barriers for holes were compared with 18 photoemission values from three groups, mostly of simple oxides on GaN. A change of insulator within one group's values was 0.63 eV off, against 1.03 eV for predicting no change, but among the metal oxides alone it was hardly better than predicting no change. Barriers for electrons failed the same check (1.6 eV off, no better than no change), and oxynitrides, the interface's own dipole and the other properties are unchecked.", "properties": {"barrier for holes": {"bar": "missed, with an error in a change of 0.63 eV, where 0.5 was allowed and predicting no change gives 1.03", "least_change_taken_as_resolved": "0.65 eV"}}, "failed": {"barrier for electrons": "an error in a change of 1.63 eV, against a bar of 0.50 and 1.60 for predicting no change"}}, "known_limit": "Against 12 measured cases on GaN and SiC, ten of this method's conduction edges were within about 0.8 eV, as often high as low. MgO's was about 3 eV too low, and that of an oxide of Al and Ti 1.5 eV too high. So a change in the barrier for electrons between insulators was no better than predicting none.", "caveats": ["By our own rule, a cell is partly crystallised if its cations' strongest Bragg peak is over half a perfect crystal's. Glassy ones have 0.15 to 0.4 of it, and some lie between.", "The hybrid's gaps of these glasses can miss those of real films by about 2 eV either way. Silica's is 9.9 eV against a measured 8.9 (Afanas'ev and Stesmans, 2000), and MgO's barriers on GaN are 2.3 eV for holes and 0.1 for electrons, against a measured 1.2 and 2.8 (Supardan and colleagues, 2019)."], "against_photoemission": "This very pair wasn't compared. In the check's SiO₂ on 4H-SiC, the insulator's conduction edge over the channel's valence edge is 0.13 eV above one group's measured value, and the barrier for holes is 0.88 eV above one group's measured value. Nitrogen moves the valence edge, and this design may miss by another amount.", "quench_ps": 13.8, "partly_crystallised": false, "strongest_bragg_peak_of_the_cations": 0.19, "barriers_ev": {"electrons": 0.569, "holes": 1.874}, "r2scan_gap_at_one_k_point_ev": 2.078, "largest_force_left_ev_angstrom": 0.066, "structure_from_learned_potential": {"lattice_angstrom": [[9.228, 5.328, 0.0], [-9.228, 5.328, 0.0], [0.0, 0.0, 45.582]], "sites_fractional": [["Si", 0.001, 0.5, 0.5988], ["Si", 0.1655, 0.8311, 0.6003], ["Si", 0.0053, 0.0003, 0.6008], ["Si", 0.1656, 0.3294, 0.6018], ["Si", 0.3357, 0.6707, 0.602], ["Si", 0.3345, 0.1683, 0.601], ["Si", 0.498, 0.4951, 0.6005], ["Si", 0.6667, 0.8272, 0.6035], ["Si", 0.5041, 0.0016, 0.6006], ["Si", 0.6646, 0.3322, 0.601], ["Si", 0.8351, 0.6649, 0.5998], ["Si", 0.8342, 0.1708, 0.6027], ["C", 0.1691, 0.6671, 0.5866], ["C", 0.334, 0.9993, 0.5884], ["C", 0.1688, 0.1669, 0.5864], ["C", 0.3323, 0.5005, 0.5886], ["C", 0.5042, 0.8338, 0.5876], ["C", 0.5001, 0.3314, 0.5864], ["C", 0.6672, 0.6642, 0.588], ["C", 0.8335, 0.9996, 0.5901], ["C", 0.6688, 0.1682, 0.5872], ["C", 0.8319, 0.4974, 0.5865], ["C", 0.0002, 0.8324, 0.5864], ["C", 0.0007, 0.3326, 0.5874], ["Si", 0.1675, 0.6669, 0.5456], ["Si", 0.3332, 0.9998, 0.5462], ["Si", 0.1672, 0.167, 0.5457], ["Si", 0.3327, 0.5001, 0.5465], ["Si", 0.5011, 0.8333, 0.5462], ["Si", 0.4999, 0.3328, 0.5456], ["Si", 0.6667, 0.6666, 0.5462], ["Si", 0.8328, 0.9999, 0.547], ["Si", 0.6673, 0.1671, 0.546], ["Si", 0.8326, 0.4993, 0.5455], ["Si", 0.0001, 0.8333, 0.5455], ["Si", 1.0, 0.3328, 0.546], ["C", 0.1667, 0.5, 0.5323], ["C", 0.3333, 0.8333, 0.5323], ["C", 0.1667, 1.0, 0.5323], ["C", 0.3333, 0.3333, 0.5323], ["C", 0.5, 0.6667, 0.5323], ["C", 0.5, 0.1667, 0.5323], ["C", 0.6667, 0.5, 0.5323], ["C", 0.8333, 0.8333, 0.5323], ["C", 0.6667, 1.0, 0.5323], ["C", 0.8333, 0.3333, 0.5323], ["C", 0.0, 0.6667, 0.5323], ["C", 0.0, 0.1667, 0.5323], ["Si", 0.1667, 0.5, 0.4907], ["Si", 0.3333, 0.8333, 0.4907], ["Si", 0.1667, 1.0, 0.4907], ["Si", 0.3333, 0.3333, 0.4907], ["Si", 0.5, 0.6667, 0.4907], ["Si", 0.5, 0.1667, 0.4907], ["Si", 0.6667, 0.5, 0.4907], ["Si", 0.8333, 0.8333, 0.4907], ["Si", 0.6667, 1.0, 0.4907], ["Si", 0.8333, 0.3333, 0.4907], ["Si", 0.0, 0.6667, 0.4907], ["Si", 0.0, 0.1667, 0.4907], ["C", 0.1667, 0.6667, 0.4769], ["C", 0.3333, 0.0, 0.4769], ["C", 0.1667, 0.1667, 0.4769], ["C", 0.3333, 0.5, 0.4769], ["C", 0.5, 0.8333, 0.4769], ["C", 0.5, 0.3333, 0.4769], ["C", 0.6667, 0.6667, 0.4769], ["C", 0.8333, 0.0, 0.4769], ["C", 0.6667, 0.1667, 0.4769], ["C", 0.8333, 0.5, 0.4769], ["C", 0.0, 0.8333, 0.4769], ["C", 0.0, 0.3333, 0.4769], ["Si", 0.1667, 0.6667, 0.4355], ["Si", 0.3333, 0.0, 0.4355], ["Si", 0.1667, 0.1667, 0.4355], ["Si", 0.3333, 0.5, 0.4355], ["Si", 0.5, 0.8333, 0.4355], ["Si", 0.5, 0.3333, 0.4355], ["Si", 0.6667, 0.6667, 0.4355], ["Si", 0.8333, 0.0, 0.4355], ["Si", 0.6667, 0.1667, 0.4355], ["Si", 0.8333, 0.5, 0.4355], ["Si", 0.0, 0.8333, 0.4355], ["Si", 0.0, 0.3333, 0.4355], ["C", 1.0, 0.5, 0.4218], ["C", 0.1667, 0.8333, 0.4218], ["C", 0.0, 0.0, 0.4218], ["C", 0.1667, 0.3333, 0.4218], ["C", 0.3333, 0.6667, 0.4218], ["C", 0.3333, 0.1667, 0.4218], ["C", 0.5, 0.5, 0.4218], ["C", 0.6667, 0.8333, 0.4218], ["C", 0.5, 1.0, 0.4218], ["C", 0.6667, 0.3333, 0.4218], ["C", 0.8333, 0.6667, 0.4218], ["C", 0.8333, 0.1667, 0.4218], ["Si", 1.0, 0.5, 0.3803], ["Si", 0.1667, 0.8333, 0.3803], ["Si", 0.0, 0.0, 0.3803], ["Si", 0.1667, 0.3333, 0.3803], ["Si", 0.3333, 0.6667, 0.3803], ["Si", 0.3333, 0.1667, 0.3803], ["Si", 0.5, 0.5, 0.3803], ["Si", 0.6667, 0.8333, 0.3803], ["Si", 0.5, 1.0, 0.3803], ["Si", 0.6667, 0.3333, 0.3803], ["Si", 0.8333, 0.6667, 0.3803], ["Si", 0.8333, 0.1667, 0.3803], ["C", 0.1667, 0.6667, 0.3664], ["C", 0.3333, 0.0, 0.3664], ["C", 0.1667, 0.1667, 0.3664], ["C", 0.3333, 0.5, 0.3664], ["C", 0.5, 0.8333, 0.3664], ["C", 0.5, 0.3333, 0.3664], ["C", 0.6667, 0.6667, 0.3664], ["C", 0.8333, 0.0, 0.3664], ["C", 0.6667, 0.1667, 0.3664], ["C", 0.8333, 0.5, 0.3664], ["C", 0.0, 0.8333, 0.3664], ["C", 0.0, 0.3333, 0.3664], ["H", 0.1667, 0.6667, 0.3429], ["H", 0.3333, 0.0, 0.3429], ["H", 0.1667, 0.1667, 0.3429], ["H", 0.3333, 0.5, 0.3429], ["H", 0.5, 0.8333, 0.3429], ["H", 0.5, 0.3333, 0.3429], ["H", 0.6667, 0.6667, 0.3429], ["H", 0.8333, 0.0, 0.3429], ["H", 0.6667, 0.1667, 0.3429], ["H", 0.8333, 0.5, 0.3429], ["H", 0.0, 0.8333, 0.3429], ["H", 0.0, 0.3333, 0.3429], ["Si", 0.0011, 0.5047, 0.9994], ["Si", 0.1662, 0.8375, 0.0025], ["Si", 0.0037, 0.003, 0.0011], ["Si", 0.1603, 0.3323, 0.9998], ["Si", 0.3327, 0.6771, 0.0007], ["Si", 0.3311, 0.1713, 0.9992], ["Si", 0.4963, 0.5057, 0.9969], ["Si", 0.6622, 0.8361, 0.0015], ["Si", 0.4998, 0.0056, 0.0015], ["Si", 0.6738, 0.3388, 0.9973], ["Si", 0.8323, 0.6771, 0.9998], ["Si", 0.8302, 0.1629, 0.9991], ["C", 0.1647, 0.669, 0.0147], ["C", 0.3335, 0.0065, 0.0145], ["C", 0.1674, 0.1712, 0.0147], ["C", 0.3301, 0.5041, 0.0118], ["C", 0.4989, 0.8388, 0.0154], ["C", 0.5029, 0.3387, 0.0104], ["C", 0.6617, 0.6676, 0.0132], ["C", 0.8338, 0.0001, 0.014], ["C", 0.6677, 0.1712, 0.013], ["C", 0.8339, 0.507, 0.0122], ["C", 0.9996, 0.8359, 0.0148], ["C", 0.9955, 0.3339, 0.0133], ["Si", 0.1661, 0.6664, 0.0557], ["Si", 0.3335, 0.0016, 0.0556], ["Si", 0.1668, 0.1674, 0.0555], ["Si", 0.333, 0.5007, 0.0545], ["Si", 0.4997, 0.8342, 0.056], ["Si", 0.501, 0.3346, 0.0539], ["Si", 0.6653, 0.6661, 0.055], ["Si", 0.8336, 0.0003, 0.0553], ["Si", 0.6671, 0.1679, 0.0549], ["Si", 0.8333, 0.5012, 0.0545], ["Si", 0.9997, 0.8335, 0.0558], ["Si", 0.999, 0.3331, 0.0549], ["C", 0.1667, 0.5, 0.0689], ["C", 0.3333, 0.8333, 0.0689], ["C", 0.1667, 1.0, 0.0689], ["C", 0.3333, 0.3333, 0.0689], ["C", 0.5, 0.6667, 0.0689], ["C", 0.5, 0.1667, 0.0689], ["C", 0.6667, 0.5, 0.0689], ["C", 0.8333, 0.8333, 0.0689], ["C", 0.6667, 1.0, 0.0689], ["C", 0.8333, 0.3333, 0.0689], ["C", 0.0, 0.6667, 0.0689], ["C", 0.0, 0.1667, 0.0689], ["Si", 0.1667, 0.5, 0.1105], ["Si", 0.3333, 0.8333, 0.1105], ["Si", 0.1667, 1.0, 0.1105], ["Si", 0.3333, 0.3333, 0.1105], ["Si", 0.5, 0.6667, 0.1105], ["Si", 0.5, 0.1667, 0.1105], ["Si", 0.6667, 0.5, 0.1105], ["Si", 0.8333, 0.8333, 0.1105], ["Si", 0.6667, 1.0, 0.1105], ["Si", 0.8333, 0.3333, 0.1105], ["Si", 0.0, 0.6667, 0.1105], ["Si", 0.0, 0.1667, 0.1105], ["C", 0.1667, 0.6667, 0.1243], ["C", 0.3333, 0.0, 0.1243], ["C", 0.1667, 0.1667, 0.1243], ["C", 0.3333, 0.5, 0.1243], ["C", 0.5, 0.8333, 0.1243], ["C", 0.5, 0.3333, 0.1243], ["C", 0.6667, 0.6667, 0.1243], ["C", 0.8333, 0.0, 0.1243], ["C", 0.6667, 0.1667, 0.1243], ["C", 0.8333, 0.5, 0.1243], ["C", 0.0, 0.8333, 0.1243], ["C", 0.0, 0.3333, 0.1243], ["Si", 0.1667, 0.6667, 0.1657], ["Si", 0.3333, 0.0, 0.1657], ["Si", 0.1667, 0.1667, 0.1657], ["Si", 0.3333, 0.5, 0.1657], ["Si", 0.5, 0.8333, 0.1657], ["Si", 0.5, 0.3333, 0.1657], ["Si", 0.6667, 0.6667, 0.1657], ["Si", 0.8333, 0.0, 0.1657], ["Si", 0.6667, 0.1667, 0.1657], ["Si", 0.8333, 0.5, 0.1657], ["Si", 0.0, 0.8333, 0.1657], ["Si", 0.0, 0.3333, 0.1657], ["C", 1.0, 0.5, 0.1794], ["C", 0.1667, 0.8333, 0.1794], ["C", 0.0, 0.0, 0.1794], ["C", 0.1667, 0.3333, 0.1794], ["C", 0.3333, 0.6667, 0.1794], ["C", 0.3333, 0.1667, 0.1794], ["C", 0.5, 0.5, 0.1794], ["C", 0.6667, 0.8333, 0.1794], ["C", 0.5, 1.0, 0.1794], ["C", 0.6667, 0.3333, 0.1794], ["C", 0.8333, 0.6667, 0.1794], ["C", 0.8333, 0.1667, 0.1794], ["Si", 1.0, 0.5, 0.221], ["Si", 0.1667, 0.8333, 0.221], ["Si", 0.0, 0.0, 0.221], ["Si", 0.1667, 0.3333, 0.221], ["Si", 0.3333, 0.6667, 0.221], ["Si", 0.3333, 0.1667, 0.221], ["Si", 0.5, 0.5, 0.221], ["Si", 0.6667, 0.8333, 0.221], ["Si", 0.5, 1.0, 0.221], ["Si", 0.6667, 0.3333, 0.221], ["Si", 0.8333, 0.6667, 0.221], ["Si", 0.8333, 0.1667, 0.221], ["C", 0.1667, 0.6667, 0.2348], ["C", 0.3333, 0.0, 0.2348], ["C", 0.1667, 0.1667, 0.2348], ["C", 0.3333, 0.5, 0.2348], ["C", 0.5, 0.8333, 0.2348], ["C", 0.5, 0.3333, 0.2348], ["C", 0.6667, 0.6667, 0.2348], ["C", 0.8333, 0.0, 0.2348], ["C", 0.6667, 0.1667, 0.2348], ["C", 0.8333, 0.5, 0.2348], ["C", 0.0, 0.8333, 0.2348], ["C", 0.0, 0.3333, 0.2348], ["H", 0.1667, 0.6667, 0.2583], ["H", 0.3333, 0.0, 0.2583], ["H", 0.1667, 0.1667, 0.2583], ["H", 0.3333, 0.5, 0.2583], ["H", 0.5, 0.8333, 0.2583], ["H", 0.5, 0.3333, 0.2583], ["H", 0.6667, 0.6667, 0.2583], ["H", 0.8333, 0.0, 0.2583], ["H", 0.6667, 0.1667, 0.2583], ["H", 0.8333, 0.5, 0.2583], ["H", 0.0, 0.8333, 0.2583], ["H", 0.0, 0.3333, 0.2583], ["O", 0.2575, 0.0991, 0.8052], ["Ti", 0.5067, 0.3771, 0.6674], ["Ti", 0.2403, 0.5456, 0.8529], ["O", 0.5024, 0.1291, 0.8395], ["Ti", 0.1675, 0.1474, 0.6599], ["O", 0.5209, 0.0088, 0.6364], ["O", 0.1541, 0.0119, 0.6923], ["O", 0.0049, 0.8073, 0.9199], ["O", 0.9585, 0.5675, 0.7891], ["O", 0.4273, 0.8372, 0.7401], ["O", 0.0323, 0.0044, 0.6359], ["Si", 0.999, 0.6619, 0.6484], ["O", 0.4825, 0.9951, 0.9651], ["O", 0.8308, 0.9089, 0.9229], ["Ti", 0.6017, 0.2567, 0.751], ["Si", 0.2587, 0.2901, 0.8888], ["Si", 0.7953, 0.8203, 0.758], ["O", 0.6514, 0.3262, 0.6371], ["O", 0.3468, 0.0324, 0.7447], ["Ti", 0.4332, 0.5442, 0.807], ["O", 0.6546, 0.6552, 0.7537], ["O", 0.6446, 0.8386, 0.9659], ["O", 0.9391, 0.8416, 0.7405], ["O", 0.4027, 0.3885, 0.9086], ["N", 0.4735, 0.3305, 0.7392], ["Si", 0.0024, 0.5057, 0.6983], ["O", 0.5501, 0.7669, 0.6933], ["O", 0.336, 0.7161, 0.9655], ["O", 0.4475, 0.9564, 0.7924], ["O", 0.0111, 0.1491, 0.6856], ["O", 0.9096, 0.3316, 0.9191], ["Ti", 0.983, 0.9735, 0.7107], ["O", 0.5667, 0.2561, 0.6881], ["Si", 0.9524, 0.4742, 0.7609], ["O", 0.1528, 0.1662, 0.9131], ["N", 0.8528, 0.894, 0.7921], ["O", 0.7041, 0.3442, 0.9612], ["O", 0.4249, 0.5963, 0.849], ["O", 0.6199, 0.0246, 0.6846], ["O", 0.6031, 0.9405, 0.9058], ["Si", 0.9208, 0.8542, 0.9428], ["O", 0.5566, 0.6654, 0.9093], ["Ti", 0.68, 0.2103, 0.668], ["Si", 0.0455, 0.852, 0.8521], ["Si", 0.4342, 0.5291, 0.928], ["N", 0.3313, 0.4616, 0.7674], ["O", 0.222, 0.453, 0.8155], ["O", 0.8091, 0.1349, 0.9636], ["Ti", 0.6066, 0.9468, 0.7233], ["O", 0.0808, 0.1986, 0.7943], ["N", 0.0256, 0.0038, 0.9635], ["O", 0.493, 0.4763, 0.6357], ["Ti", 0.0947, 0.4195, 0.9371], ["O", 0.3491, 0.7021, 0.6375], ["O", 0.0215, 0.9888, 0.8459], ["Si", 0.8478, 0.4158, 0.9399], ["N", 0.6472, 0.8023, 0.6416], ["N", 0.1452, 0.3029, 0.6389], ["O", 0.035, 0.5599, 0.7315], ["O", 0.9162, 0.7084, 0.8683], ["Si", 0.1611, 0.3664, 0.7837], ["O", 0.7869, 0.3951, 0.7497], ["Si", 0.6711, 0.735, 0.6761], ["Ti", 0.4807, 0.5033, 0.74], ["N", 0.1407, 0.3037, 0.9622], ["O", 0.0574, 0.8142, 0.8175], ["O", 0.1341, 0.1309, 0.738], ["O", 0.5898, 0.234, 0.7905], ["O", 0.637, 0.1131, 0.7389], ["O", 0.835, 0.8415, 0.6863], ["O", 0.8552, 0.6627, 0.6358], ["Ti", 0.0115, 0.2977, 0.6658], ["O", 0.8593, 0.3466, 0.6869], ["O", 0.0943, 0.6448, 0.8962], ["O", 0.3233, 0.881, 0.9185], ["O", 0.2015, 0.7735, 0.7752], ["O", 0.4872, 0.4143, 0.8152], ["O", 0.6097, 0.5632, 0.6854], ["Ti", 0.5473, 0.7829, 0.882], ["O", 0.1972, 0.8936, 0.8689], ["O", 0.8354, 0.1974, 0.6386], ["O", 0.4882, 0.5178, 0.9609], ["O", 0.142, 0.8063, 0.6361], ["Si", 0.3311, 0.8575, 0.9528], ["O", 0.5508, 0.7408, 0.8001], ["Ti", 0.0545, 0.0257, 0.8059], ["O", 0.3065, 0.2277, 0.8616], ["Si", 0.5672, 0.0956, 0.8103], ["O", 0.9999, 0.5177, 0.6347], ["O", 0.1794, 0.3803, 0.8766], ["O", 0.124, 0.4707, 0.6862], ["Si", 0.2442, 0.7983, 0.889], ["O", 0.2849, 0.5363, 0.9254], ["Si", 0.1021, 0.699, 0.804], ["Ti", 0.2934, 0.1533, 0.7238], ["O", 0.3486, 0.7463, 0.8741], ["O", 0.3347, 0.1793, 0.637], ["Si", 0.9498, 0.6625, 0.9004], ["O", 0.1854, 0.8461, 0.9667], ["O", 0.3111, 0.1763, 0.9631], ["O", 0.9937, 0.6391, 0.6828], ["O", 0.701, 0.0668, 0.8143], ["Si", 0.1619, 0.1631, 0.9489], ["Ti", 0.5098, 0.8449, 0.6577], ["Ti", 0.7188, 0.9763, 0.938], ["O", 0.8249, 0.5208, 0.9164], ["Si", 0.3536, 0.9015, 0.7626], ["O", 0.7614, 0.931, 0.7377], ["Ti", 0.4004, 0.2219, 0.8288], ["Ti", 0.7051, 0.8948, 0.8158], ["N", 0.0038, 0.4998, 0.9617], ["O", 0.8361, 0.7125, 0.9645], ["O", 0.6872, 0.8481, 0.8547], ["O", 0.0311, 0.3821, 0.7694], ["O", 0.1572, 0.6423, 0.8311], ["O", 0.3333, 0.2909, 0.6874]]}, "structure_after_r2scan": {"lattice_angstrom": [[9.228, 5.328, 0.0], [-9.228, 5.328, 0.0], [0.0, 0.0, 45.582]], "sites_fractional": [["Si", 0.9999, 0.4981, 0.5991], ["Si", 0.1637, 0.8282, 0.601], ["Si", 0.0054, 0.9982, 0.6009], ["Si", 0.1643, 0.3276, 0.6023], ["Si", 0.3347, 0.6688, 0.602], ["Si", 0.3345, 0.1674, 0.6008], ["Si", 0.4977, 0.4938, 0.6006], ["Si", 0.6673, 0.8247, 0.6033], ["Si", 0.5043, 0.9998, 0.6011], ["Si", 0.6641, 0.3307, 0.601], ["Si", 0.8344, 0.663, 0.5999], ["Si", 0.8334, 0.1678, 0.6026], ["C", 0.1683, 0.6653, 0.5868], ["C", 0.3334, 0.9973, 0.5891], ["C", 0.1684, 0.1657, 0.5866], ["C", 0.3317, 0.4989, 0.5889], ["C", 0.5038, 0.8324, 0.5879], ["C", 0.4998, 0.3304, 0.5864], ["C", 0.6668, 0.6619, 0.5878], ["C", 0.8339, 0.9979, 0.5901], ["C", 0.668, 0.1663, 0.5874], ["C", 0.8315, 0.4959, 0.5866], ["C", 0.9997, 0.8308, 0.5865], ["C", 0.9999, 0.331, 0.5877], ["Si", 0.1674, 0.6666, 0.5458], ["Si", 0.333, 0.9993, 0.5465], ["Si", 0.1671, 0.1669, 0.5458], ["Si", 0.3324, 0.4996, 0.5466], ["Si", 0.5011, 0.8332, 0.5463], ["Si", 0.4999, 0.3327, 0.5456], ["Si", 0.6667, 0.6661, 0.5461], ["Si", 0.833, 0.9995, 0.547], ["Si", 0.6672, 0.1668, 0.5461], ["Si", 0.8323, 0.4989, 0.5456], ["Si", 0.0, 0.833, 0.5457], ["Si", 1.0, 0.3326, 0.5461], ["C", 0.1667, 0.5, 0.5323], ["C", 0.3333, 0.8333, 0.5323], ["C", 0.1667, 1.0, 0.5323], ["C", 0.3333, 0.3333, 0.5323], ["C", 0.5, 0.6667, 0.5323], ["C", 0.5, 0.1667, 0.5323], ["C", 0.6667, 0.5, 0.5323], ["C", 0.8333, 0.8333, 0.5323], ["C", 0.6667, 1.0, 0.5323], ["C", 0.8333, 0.3333, 0.5323], ["C", 0.0, 0.6667, 0.5323], ["C", 0.0, 0.1667, 0.5323], ["Si", 0.1667, 0.5, 0.4907], ["Si", 0.3333, 0.8333, 0.4907], ["Si", 0.1667, 1.0, 0.4907], ["Si", 0.3333, 0.3333, 0.4907], ["Si", 0.5, 0.6667, 0.4907], ["Si", 0.5, 0.1667, 0.4907], ["Si", 0.6667, 0.5, 0.4907], ["Si", 0.8333, 0.8333, 0.4907], ["Si", 0.6667, 1.0, 0.4907], ["Si", 0.8333, 0.3333, 0.4907], ["Si", 0.0, 0.6667, 0.4907], ["Si", 0.0, 0.1667, 0.4907], ["C", 0.1667, 0.6667, 0.4769], ["C", 0.3333, 0.0, 0.4769], ["C", 0.1667, 0.1667, 0.4769], ["C", 0.3333, 0.5, 0.4769], ["C", 0.5, 0.8333, 0.4769], ["C", 0.5, 0.3333, 0.4769], ["C", 0.6667, 0.6667, 0.4769], ["C", 0.8333, 0.0, 0.4769], ["C", 0.6667, 0.1667, 0.4769], ["C", 0.8333, 0.5, 0.4769], ["C", 0.0, 0.8333, 0.4769], ["C", 0.0, 0.3333, 0.4769], ["Si", 0.1667, 0.6667, 0.4355], ["Si", 0.3333, 0.0, 0.4355], ["Si", 0.1667, 0.1667, 0.4355], ["Si", 0.3333, 0.5, 0.4355], ["Si", 0.5, 0.8333, 0.4355], ["Si", 0.5, 0.3333, 0.4355], ["Si", 0.6667, 0.6667, 0.4355], ["Si", 0.8333, 0.0, 0.4355], ["Si", 0.6667, 0.1667, 0.4355], ["Si", 0.8333, 0.5, 0.4355], ["Si", 0.0, 0.8333, 0.4355], ["Si", 0.0, 0.3333, 0.4355], ["C", 1.0, 0.5, 0.4218], ["C", 0.1667, 0.8333, 0.4218], ["C", 0.0, 0.0, 0.4218], ["C", 0.1667, 0.3333, 0.4218], ["C", 0.3333, 0.6667, 0.4218], ["C", 0.3333, 0.1667, 0.4218], ["C", 0.5, 0.5, 0.4218], ["C", 0.6667, 0.8333, 0.4218], ["C", 0.5, 1.0, 0.4218], ["C", 0.6667, 0.3333, 0.4218], ["C", 0.8333, 0.6667, 0.4218], ["C", 0.8333, 0.1667, 0.4218], ["Si", 1.0, 0.5, 0.3803], ["Si", 0.1667, 0.8333, 0.3803], ["Si", 0.0, 0.0, 0.3803], ["Si", 0.1667, 0.3333, 0.3803], ["Si", 0.3333, 0.6667, 0.3803], ["Si", 0.3333, 0.1667, 0.3803], ["Si", 0.5, 0.5, 0.3803], ["Si", 0.6667, 0.8333, 0.3803], ["Si", 0.5, 1.0, 0.3803], ["Si", 0.6667, 0.3333, 0.3803], ["Si", 0.8333, 0.6667, 0.3803], ["Si", 0.8333, 0.1667, 0.3803], ["C", 0.1667, 0.6667, 0.3664], ["C", 0.3333, 0.0, 0.3664], ["C", 0.1667, 0.1667, 0.3664], ["C", 0.3333, 0.5, 0.3664], ["C", 0.5, 0.8333, 0.3664], ["C", 0.5, 0.3333, 0.3664], ["C", 0.6667, 0.6667, 0.3664], ["C", 0.8333, 0.0, 0.3664], ["C", 0.6667, 0.1667, 0.3664], ["C", 0.8333, 0.5, 0.3664], ["C", 0.0, 0.8333, 0.3664], ["C", 0.0, 0.3333, 0.3664], ["H", 0.1667, 0.6667, 0.3429], ["H", 0.3333, 0.0, 0.3429], ["H", 0.1667, 0.1667, 0.3429], ["H", 0.3333, 0.5, 0.3429], ["H", 0.5, 0.8333, 0.3429], ["H", 0.5, 0.3333, 0.3429], ["H", 0.6667, 0.6667, 0.3429], ["H", 0.8333, 0.0, 0.3429], ["H", 0.6667, 0.1667, 0.3429], ["H", 0.8333, 0.5, 0.3429], ["H", 0.0, 0.8333, 0.3429], ["H", 0.0, 0.3333, 0.3429], ["Si", 0.0017, 0.5032, 0.9995], ["Si", 0.1669, 0.8358, 0.0023], ["Si", 0.0039, 0.0008, 0.001], ["Si", 0.1601, 0.3302, 0.9998], ["Si", 0.333, 0.6745, 0.0009], ["Si", 0.3316, 0.17, 0.9995], ["Si", 0.4965, 0.5035, 0.9972], ["Si", 0.6623, 0.8343, 0.0014], ["Si", 0.4988, 0.003, 0.0014], ["Si", 0.6736, 0.3369, 0.9976], ["Si", 0.8327, 0.6755, 0.9998], ["Si", 0.8295, 0.1607, 0.9992], ["C", 0.1652, 0.6676, 0.0148], ["C", 0.3334, 0.0052, 0.0145], ["C", 0.1673, 0.1693, 0.0148], ["C", 0.3303, 0.5021, 0.012], ["C", 0.4992, 0.837, 0.0153], ["C", 0.5032, 0.3373, 0.0106], ["C", 0.6622, 0.6661, 0.0132], ["C", 0.834, 0.9987, 0.0139], ["C", 0.6669, 0.1691, 0.013], ["C", 0.8341, 0.5058, 0.0122], ["C", 0.0002, 0.8342, 0.0148], ["C", 0.9953, 0.3322, 0.0133], ["Si", 0.166, 0.6662, 0.0556], ["Si", 0.3334, 0.0014, 0.0555], ["Si", 0.1666, 0.167, 0.0555], ["Si", 0.3328, 0.5004, 0.0545], ["Si", 0.4998, 0.8338, 0.0559], ["Si", 0.5011, 0.3342, 0.054], ["Si", 0.6653, 0.6658, 0.0549], ["Si", 0.8337, 0.9999, 0.0552], ["Si", 0.6668, 0.1673, 0.0549], ["Si", 0.8334, 0.5011, 0.0545], ["Si", 0.9999, 0.8332, 0.0557], ["Si", 0.9989, 0.3327, 0.0549], ["C", 0.1667, 0.5, 0.0689], ["C", 0.3333, 0.8333, 0.0689], ["C", 0.1667, 1.0, 0.0689], ["C", 0.3333, 0.3333, 0.0689], ["C", 0.5, 0.6667, 0.0689], ["C", 0.5, 0.1667, 0.0689], ["C", 0.6667, 0.5, 0.0689], ["C", 0.8333, 0.8333, 0.0689], ["C", 0.6667, 1.0, 0.0689], ["C", 0.8333, 0.3333, 0.0689], ["C", 0.0, 0.6667, 0.0689], ["C", 0.0, 0.1667, 0.0689], ["Si", 0.1667, 0.5, 0.1105], ["Si", 0.3333, 0.8333, 0.1105], ["Si", 0.1667, 1.0, 0.1105], ["Si", 0.3333, 0.3333, 0.1105], ["Si", 0.5, 0.6667, 0.1105], ["Si", 0.5, 0.1667, 0.1105], ["Si", 0.6667, 0.5, 0.1105], ["Si", 0.8333, 0.8333, 0.1105], ["Si", 0.6667, 1.0, 0.1105], ["Si", 0.8333, 0.3333, 0.1105], ["Si", 0.0, 0.6667, 0.1105], ["Si", 0.0, 0.1667, 0.1105], ["C", 0.1667, 0.6667, 0.1243], ["C", 0.3333, 0.0, 0.1243], ["C", 0.1667, 0.1667, 0.1243], ["C", 0.3333, 0.5, 0.1243], ["C", 0.5, 0.8333, 0.1243], ["C", 0.5, 0.3333, 0.1243], ["C", 0.6667, 0.6667, 0.1243], ["C", 0.8333, 0.0, 0.1243], ["C", 0.6667, 0.1667, 0.1243], ["C", 0.8333, 0.5, 0.1243], ["C", 0.0, 0.8333, 0.1243], ["C", 0.0, 0.3333, 0.1243], ["Si", 0.1667, 0.6667, 0.1657], ["Si", 0.3333, 0.0, 0.1657], ["Si", 0.1667, 0.1667, 0.1657], ["Si", 0.3333, 0.5, 0.1657], ["Si", 0.5, 0.8333, 0.1657], ["Si", 0.5, 0.3333, 0.1657], ["Si", 0.6667, 0.6667, 0.1657], ["Si", 0.8333, 0.0, 0.1657], ["Si", 0.6667, 0.1667, 0.1657], ["Si", 0.8333, 0.5, 0.1657], ["Si", 0.0, 0.8333, 0.1657], ["Si", 0.0, 0.3333, 0.1657], ["C", 1.0, 0.5, 0.1794], ["C", 0.1667, 0.8333, 0.1794], ["C", 0.0, 0.0, 0.1794], ["C", 0.1667, 0.3333, 0.1794], ["C", 0.3333, 0.6667, 0.1794], ["C", 0.3333, 0.1667, 0.1794], ["C", 0.5, 0.5, 0.1794], ["C", 0.6667, 0.8333, 0.1794], ["C", 0.5, 1.0, 0.1794], ["C", 0.6667, 0.3333, 0.1794], ["C", 0.8333, 0.6667, 0.1794], ["C", 0.8333, 0.1667, 0.1794], ["Si", 1.0, 0.5, 0.221], ["Si", 0.1667, 0.8333, 0.221], ["Si", 0.0, 0.0, 0.221], ["Si", 0.1667, 0.3333, 0.221], ["Si", 0.3333, 0.6667, 0.221], ["Si", 0.3333, 0.1667, 0.221], ["Si", 0.5, 0.5, 0.221], ["Si", 0.6667, 0.8333, 0.221], ["Si", 0.5, 1.0, 0.221], ["Si", 0.6667, 0.3333, 0.221], ["Si", 0.8333, 0.6667, 0.221], ["Si", 0.8333, 0.1667, 0.221], ["C", 0.1667, 0.6667, 0.2348], ["C", 0.3333, 0.0, 0.2348], ["C", 0.1667, 0.1667, 0.2348], ["C", 0.3333, 0.5, 0.2348], ["C", 0.5, 0.8333, 0.2348], ["C", 0.5, 0.3333, 0.2348], ["C", 0.6667, 0.6667, 0.2348], ["C", 0.8333, 0.0, 0.2348], ["C", 0.6667, 0.1667, 0.2348], ["C", 0.8333, 0.5, 0.2348], ["C", 0.0, 0.8333, 0.2348], ["C", 0.0, 0.3333, 0.2348], ["H", 0.1667, 0.6667, 0.2583], ["H", 0.3333, 0.0, 0.2583], ["H", 0.1667, 0.1667, 0.2583], ["H", 0.3333, 0.5, 0.2583], ["H", 0.5, 0.8333, 0.2583], ["H", 0.5, 0.3333, 0.2583], ["H", 0.6667, 0.6667, 0.2583], ["H", 0.8333, 0.0, 0.2583], ["H", 0.6667, 0.1667, 0.2583], ["H", 0.8333, 0.5, 0.2583], ["H", 0.0, 0.8333, 0.2583], ["H", 0.0, 0.3333, 0.2583], ["O", 0.2622, 0.0809, 0.8058], ["Ti", 0.5027, 0.3634, 0.6656], ["Ti", 0.2512, 0.5314, 0.8514], ["O", 0.4874, 0.0846, 0.8418], ["Ti", 0.1684, 0.1451, 0.6599], ["O", 0.5256, 0.0055, 0.6372], ["O", 0.158, 0.0014, 0.6908], ["O", 0.0046, 0.8009, 0.9195], ["O", 0.9582, 0.5411, 0.7911], ["O", 0.4189, 0.8086, 0.7392], ["O", 0.0352, 0.0014, 0.636], ["Si", 0.9943, 0.6556, 0.6487], ["O", 0.4804, 0.9892, 0.9651], ["O", 0.8339, 0.9067, 0.9228], ["Ti", 0.5935, 0.2211, 0.7545], ["Si", 0.2669, 0.2806, 0.8887], ["Si", 0.7998, 0.7985, 0.7578], ["O", 0.6476, 0.321, 0.6372], ["O", 0.3503, 0.0139, 0.7452], ["Ti", 0.4451, 0.5221, 0.8073], ["O", 0.6663, 0.6282, 0.7541], ["O", 0.6455, 0.8355, 0.9658], ["O", 0.9447, 0.8291, 0.7393], ["O", 0.4093, 0.3829, 0.9087], ["N", 0.4857, 0.3083, 0.7385], ["Si", 0.9805, 0.4878, 0.6985], ["O", 0.5496, 0.7491, 0.6922], ["O", 0.3337, 0.7086, 0.9655], ["O", 0.439, 0.921, 0.7925], ["O", 0.0116, 0.1397, 0.6865], ["O", 0.9101, 0.3263, 0.9196], ["Ti", 0.9885, 0.9602, 0.7096], ["O", 0.5389, 0.2195, 0.6856], ["Si", 0.9506, 0.449, 0.7625], ["O", 0.1587, 0.1611, 0.9133], ["N", 0.8607, 0.8751, 0.7916], ["O", 0.7045, 0.3403, 0.9615], ["O", 0.4348, 0.5823, 0.8484], ["O", 0.616, 0.0067, 0.6856], ["O", 0.6072, 0.9371, 0.9053], ["Si", 0.9239, 0.8512, 0.9426], ["O", 0.5603, 0.6611, 0.9103], ["Ti", 0.6638, 0.1868, 0.6668], ["Si", 0.0485, 0.8357, 0.8513], ["Si", 0.4363, 0.522, 0.928], ["N", 0.3463, 0.4426, 0.7671], ["O", 0.2338, 0.4345, 0.8147], ["O", 0.809, 0.1312, 0.9636], ["Ti", 0.6005, 0.9195, 0.7235], ["O", 0.0861, 0.1829, 0.7931], ["N", 0.0283, 0.0005, 0.9635], ["O", 0.4913, 0.474, 0.6358], ["Ti", 0.0956, 0.4163, 0.937], ["O", 0.3476, 0.6983, 0.6378], ["O", 0.0247, 0.9725, 0.8447], ["Si", 0.8477, 0.4107, 0.9402], ["N", 0.6491, 0.7955, 0.6414], ["N", 0.1416, 0.2986, 0.6398], ["O", 0.0025, 0.5363, 0.732], ["O", 0.9184, 0.6953, 0.868], ["Si", 0.1746, 0.3513, 0.7825], ["O", 0.7813, 0.347, 0.7563], ["Si", 0.6731, 0.7207, 0.6749], ["Ti", 0.4936, 0.4807, 0.7393], ["N", 0.1397, 0.2999, 0.9622], ["O", 0.061, 0.7947, 0.8172], ["O", 0.1453, 0.1148, 0.7375], ["O", 0.5685, 0.1982, 0.7942], ["O", 0.6295, 0.081, 0.7408], ["O", 0.8358, 0.8288, 0.6859], ["O", 0.8517, 0.6586, 0.636], ["Ti", 0.0029, 0.2841, 0.6663], ["O", 0.8394, 0.3302, 0.6869], ["O", 0.0952, 0.6345, 0.8974], ["O", 0.3257, 0.8693, 0.9181], ["O", 0.1934, 0.75, 0.7736], ["O", 0.4971, 0.3929, 0.8167], ["O", 0.6142, 0.5491, 0.685], ["Ti", 0.5544, 0.7783, 0.8826], ["O", 0.1993, 0.8766, 0.8683], ["O", 0.8321, 0.1886, 0.6388], ["O", 0.4879, 0.512, 0.9612], ["O", 0.1377, 0.8, 0.6368], ["Si", 0.3309, 0.8506, 0.9526], ["O", 0.5636, 0.7193, 0.8001], ["Ti", 0.0612, 0.0106, 0.805], ["O", 0.3145, 0.2126, 0.8624], ["Si", 0.5534, 0.0569, 0.8121], ["O", 0.9963, 0.5128, 0.635], ["O", 0.1879, 0.3689, 0.8757], ["O", 0.1052, 0.4541, 0.6877], ["Si", 0.247, 0.7832, 0.8888], ["O", 0.2865, 0.5279, 0.9251], ["Si", 0.104, 0.6785, 0.8036], ["Ti", 0.3016, 0.1359, 0.7221], ["O", 0.3524, 0.7303, 0.8745], ["O", 0.3368, 0.1822, 0.6371], ["Si", 0.9516, 0.6548, 0.9005], ["O", 0.1868, 0.8423, 0.9665], ["O", 0.3129, 0.1758, 0.9635], ["O", 0.9833, 0.6276, 0.6831], ["O", 0.693, 0.0371, 0.8152], ["Si", 0.1637, 0.1606, 0.9491], ["Ti", 0.5103, 0.8342, 0.658], ["Ti", 0.721, 0.9728, 0.9379], ["O", 0.8249, 0.515, 0.9167], ["Si", 0.3493, 0.8759, 0.762], ["O", 0.7505, 0.9, 0.7388], ["Ti", 0.4065, 0.1979, 0.8297], ["Ti", 0.7125, 0.8734, 0.8164], ["N", 0.0038, 0.4952, 0.9617], ["O", 0.8372, 0.7112, 0.9645], ["O", 0.6948, 0.8321, 0.8555], ["O", 0.0528, 0.3784, 0.7676], ["O", 0.1692, 0.6291, 0.8301], ["O", 0.3343, 0.285, 0.688]]}, "definitions": "The barrier for holes is the channel's valence edge less the insulator's, and that for electrons is the insulator's conduction edge less the channel's. By our own rule, the glass's valence edge passes over one filled level for every 20 anions, which in oxides usually puts it 0.2 to 0.7 eV under the highest, and with nitrogen can put it further. Its conduction edge passes over up to as many empty levels that are spread over fewer than ten atoms.", "run_times": ["r²SCAN and HSE06 on the channel's crystal (8 atoms): 8 s on 16 vCPUs (Intel Xeon).", "melt, quench and vibrations of the glass with PET-MAD, 6 runs (110 atoms): 1,489 to 2,947 s each on 4 vCPUs (AMD EPYC).", "r²SCAN relaxation of the glass in the DFT code, 6 runs (110 atoms): 223 to 643 s each on 16 vCPUs (Intel Xeon).", "levels of the glass in the DFT code, once with HSE06 and twice with dielectric-dependent PBE0, 6 runs (110 atoms): 568 to 1,059 s each on 16 vCPUs (Intel Xeon).", "melt and quench of the insulator on the channel with PET-MAD, 10 runs (284 atoms): 925 to 2,142 s each on 16 vCPUs (AMD EPYC, Intel Xeon).", "r²SCAN relaxation of the stack in the DFT code, 10 runs (380 atoms): 222 to 560 s each on 16 vCPUs (Intel Xeon)."]}